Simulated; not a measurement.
{"formula": "La2NBr2F", "space_group": "Ibam", "property": "band gap", "method": {"name": "HSE06, without phonons or spin–orbit coupling, but for the values that name the coupling", "program": "dft", "known_error": "In our tests on 150 semiconductors to which it gave 1 to 4 eV, HSE06 missed the measured gap by 0.3 eV on average, and was up to about 1 eV too narrow in ionic ones."}, "notes": ["Coordinates of k are in the reciprocal axes of the conventional cell."], "structure": {"cell": {"a": 6.016, "b": 14.862, "c": 5.983}, "sites": [["La", "8j", 0.2154, 0.0838, 0], ["N", "4a", 0, 0, 0.25], ["Br", "8j", 0.2323, 0.3193, 0], ["F", "4b", 0.5, 0, 0.25]], "relaxed_in": "r²SCAN", "starting_structure": "a calculated one, made by putting other elements into a structure from the Materials Project or the Crystallography Open Database and relaxing it with the learned potential PET-OMat"}, "values": {"band_gap_eV": 3.76, "gap_type": "direct", "valence_top_at": "Γ", "conduction_bottom_at": "Γ", "least_direct_gap_eV": 3.76, "band_gap_with_spin_orbit_eV": 3.74}, "ground_state": {"method": "r²SCAN", "program": "dft", "energy_above_hull_meV_per_atom": 0, "band_gap_eV": 3.07, "magnetic_order": "none"}, "notes_on_the_results": {"notes": ["The valence bands are as high at a point near k = (0.27, 0, 0), to within 0.01 eV.", "The gap with spin–orbit coupling is HSE06's, less the 0.02 eV that the coupling takes from the gap in r²SCAN on this structure."]}, "run_times": {"this_property": ["HSE06 single point with band energies (12 atoms, 32 k-points, bands at 4 k-points): 30 s on 16 vCPUs (Intel Xeon).", "r²SCAN+SOC single point with band energies (12 atoms, 32 k-points, with a search for the band edges over many further k-points): 9 s on 16 vCPUs (AMD EPYC).", "Together these used 10 vCPU-minutes.", "Of these, the runs added for a study of the band edges with spin–orbit coupling (methods run: r²SCAN+SOC) used 2.4 vCPU-minutes.", "A calculation may also rest on runs that weren't added for it."]}}